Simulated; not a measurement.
{"formula": "MnFeRhSi", "space_group": "F-43m", "property": "band gap", "method": {"name": "HSE06, without phonons or spin–orbit coupling", "program": "dft", "known_error": "In our tests HSE06 closed several narrow gaps, of up to 0.3 eV, and an optical one of 0.75 eV. A zero can also be false where the real crystal has a lower symmetry."}, "notes": ["The remaining notes are on the crystal's structure and ground state.", "r²SCAN puts the magnetic metals Cr, Fe and Co too low in energy beside many of their compounds, so one that has been made can seem unstable, most of all where that element is among its competing phases.", "r²SCAN can give a metal moments that are too large, or that the real one lacks, and can choose the wrong order."], "caution": "The crystal's structure or ground state is in some doubt; see the notes after the results.", "structure": {"cell": {"a": 5.8}, "sites": [["Mn", "4a", 0, 0, 0], ["Fe", "4c", 0.25, 0.25, 0.25], ["Rh", "4d", 0.75, 0.75, 0.75], ["Si", "4b", 0.5, 0.5, 0.5]], "relaxed_in": "r²SCAN", "starting_structure": "a calculated one from the Open Quantum Materials Database"}, "values": {"band_gap_eV": 0.0}, "ground_state": {"method": "r²SCAN", "program": "dft", "energy_above_hull_meV_per_atom": 120, "band_gap_eV": 0.0, "magnetic_order": "antiferromagnetic"}, "notes_on_the_results": {"notes": ["The remaining notes are on the crystal's structure and ground state.", "In its magnetic order, a distortion strains the crystal by up to 0.8% and shifts atoms by up to 0.09 Å, which is averaged out in the structure that is given."]}, "run_times": {"this_property": ["HSE06 single point with band energies (16 atoms, 100 k-points, bands at 6 k-points, spin-polarised): 12 min on 16 vCPUs (Intel Xeon).", "HSE06 single point (16 atoms, 100 k-points, spin-polarised): 65 s on 16 vCPUs (Intel Xeon).", "Together these used 3.4 vCPU-hours."]}}